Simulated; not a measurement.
{"material": "ScGa₃ on GaN(10-10)", "family": "contacts to nitride semiconductors", "design": {"semiconductor": "GaN", "face": "(10-10)", "contact": "ScGa3"}, "name": "ScGa₃ on GaN(10-10)", "semiconductor": "GaN", "semiconductor_face": "(10-10)", "contact": "ScGa3", "contact_structure": "relaxed from COD 1523115", "contact_space_group": "Pm-3m", "spin": "none, so any magnetic order is left out", "terminating_element": null, "segregated_element": null, "method": "Periodic cells of alternating semiconductor and contact, each with two interfaces and its own orientation of the contact, which takes the strain. The learned potential PET-MAD chose each cell's endings and arrangement. Our DFT code then relaxed all but the semiconductor's middle in r²SCAN (PAW, 480 eV). A barrier joins r²SCAN's Fermi level to the bulk's HSE06 band edges through the electrostatic potential in that middle, with spin–orbit coupling in the valence edge. It and the interface energy are means of the cell's two interfaces. The interface energy is against the bulk semiconductor and the strained contact, whose strain energy is the learned potential's, at the chemical potentials given, which are in the middle of any range that is left free, and against the pure element for any added atoms. That with no reservoir has each cell at the potentials that favour it least, of those that the two crystals allow. A relaxation has settled once its forces are under 0.12 eV/Å and the next step promises under 0.03 eV, or once they are under 0.35 eV/Å and two steps have gained under 0.03 eV.", "check_against_measurements": {"summary": "This method failed its comparison with measurements on such contacts. Against published electron barriers of 13 contacts on GaN and AlN, it was 1.16 eV off (root mean square), though studies of n-type and p-type layers differ by more than that among themselves. Within one study, the difference between two contacts was 1.00 eV off, which is worse than the 0.42 eV of predicting none. AlGaN₂, BN, most compounds and interface energies are unchecked. That comparison came before the search was made to favour stoichiometric faces, and a rerun of most of its cases was still worse than predicting none. The calculated gaps of GaN and AlN are 3.15 and 5.61 eV, against a measured 3.43 (Liu et al., MRS Proceedings) and 6.02 (Physical Review B 82, 075208, 2010). So these values are this method's, and aren't known to be a real contact's.", "properties": {}}, "notes": ["every interface is clean and at 0 K; the search lets the outer 3 to 4 Å of each crystal mix, which for a reactive metal can take up most or all of the contact, as that may be only 11 Å thick", "the search is short and can miss the lowest arrangement, and the barriers have no image lowering or band bending", "the k-mesh is shifted to leave out the zone's centre, so states at a band's very edge aren't sampled; a negative barrier means that the Fermi level lies in the band, and its size is rough", "VASP supplied the band edges' small steps from the k-mesh to the true extrema, and the spin–orbit shift", "in choosing the cells, any more or less N than a stoichiometric face has was priced at whichever end of the semiconductor's range of chemical potentials favours it least"], "caution": "Some of these results are doubtful; see the notes after them.", "electron_barrier_eV": 0.66, "hole_barrier_eV": 2.49, "hse06_band_gap_eV": 3.15, "interface_energy_J_per_m2": 0.37, "interface_energy_with_no_reservoir_J_per_m2": 1.13, "values_are": "means over the cells", "cells_without_a_result": 0, "barrier_standard_error_eV": 0.27, "barrier_standard_error_is": "from the 0.27 eV by which such a contact's cells usually scatter", "chemical_potentials_against_the_elements_eV": {"Ga": -0.35, "N": -0.96, "Sc": -1.04}, "cells": [{"contact_face": "(100)", "contact_strains_percent": [6.4, -6.1], "area_angstrom2": 66.2, "formula": "Ga96N60Sc18", "electron_barrier_eV": 0.66, "hole_barrier_eV": 2.49, "interface_energy_J_per_m2": 0.37, "rough_electron_barriers_at_the_semiconductors_upper_and_lower_faces_from_the_field_in_its_middle_eV": [0.84, 0.48], "k_mesh": [4, 4, 1], "largest_force_eV_per_angstrom": 0.11, "relaxation_settled": true, "thickest_mixed_layer_angstrom": 2.0, "contact_atoms": 57, "contact_atoms_over_3.6_angstrom_from_the_semiconductors": 38, "structure_from_the_learned_potential": {"lattice_angstrom": [[3.188, 5.194, 0.0], [-9.565, 5.194, 0.0], [-0.251, -3.446, 35.83]], "species": ["Ga", "Ga", "Ga", "Ga", "Ga", "Ga", "Ga", "Ga", "Ga", "Ga", "Ga", "Sc", "Sc", "Sc", "Ga", "Sc", "N", "N", "Ga", "N", "N", "Ga", "Sc", "Ga", "Ga", "Ga", "N", "N", "Ga", "N", "N", "N", "N", "N", "N", "Ga", "Ga", "Ga", "Ga", "Ga", "N", "Ga", "N", "Ga", "N", "Ga", "N", "Ga", "N", "Ga", "N", "Ga", "N", "Ga", "N", "Ga", "N", "Ga", "N", "Ga", "N", "Ga", "N", "Ga", "N", "Ga", "N", "Ga", "N", "Ga", "N", "Ga", "N", "Ga", "N", "Ga", "N", "Ga", "N", "Ga", "N", "Ga", "N", "Ga", "N", "Ga", "N", "Ga", "N", "Ga", "N", "Ga", "N", "Ga", "N", "Ga", "N", "Ga", "N", "Ga", "N", "Ga", "N", "Ga", "Ga", "Ga", "Ga", "N", "N", "N", "N", "Ga", "Ga", "N", "Ga", "N", "Ga", "N", "N", "N", "N", "Ga", "Ga", "N", "Ga", "N", "Ga", "Ga", "N", "Ga", "N", "N", "N", "Sc", "Sc", "Sc", "Sc", "Ga", "Sc", "Ga", "Ga", "Ga", "Ga", "Ga", "Ga", "Ga", "Ga", "Ga", "Ga", "Ga", "Sc", "Ga", "Sc", "Ga", "Sc", "Ga", "Sc", "Ga", "Ga", "Ga", "Ga", "Ga", "Ga", "Ga", "Ga", "Ga", "Sc", "Ga", "Sc", "Ga", "Sc", "Ga", "Sc", "Ga"], "cartesian_positions_angstrom": [[-6.028, 10.163, -13.027], [1.215, 6.176, -13.056], [-2.897, 4.736, -13.037], [-0.105, 3.974, -13.064], [-1.374, 7.093, -13.06], [-7.66, 7.476, -12.944], [-5.219, 6.079, -12.857], [-6.553, 3.636, -12.834], [-1.484, 2.802, -11.437], [-5.396, 8.211, -11.307], [-4.063, 3.255, -11.022], [-7.97, 5.721, -10.569], [1.698, 4.776, -10.541], [-1.561, 5.466, -10.463], [-4.746, 5.562, -10.277], [-3.153, 8.13, -9.355], [-0.133, 0.684, -9.308], [0.091, 5.496, -9.286], [0.302, 2.662, -9.255], [-3.143, 6.06, -9.244], [-6.401, 5.691, -9.198], [-6.54, 7.734, -9.12], [-2.407, 2.174, -8.975], [-6.386, 10.405, -7.435], [-3.182, 5.228, -7.432], [-0.038, 5.088, -7.357], [-3.151, 3.252, -7.364], [-0.041, 3.158, -7.356], [-6.366, 5.204, -7.308], [-6.372, 8.43, -7.332], [-3.171, 8.463, -7.332], [1.567, 5.823, -6.493], [-7.994, 5.824, -6.462], [-1.59, 5.828, -6.47], [-4.758, 5.843, -6.454], [-1.563, 7.796, -6.456], [-4.753, 7.794, -6.425], [-7.974, 7.765, -6.41], [-1.606, 2.591, -6.331], [-1.599, 5.22, -4.599], [-1.589, 3.257, -4.568], [1.593, 5.193, -4.597], [1.589, 3.24, -4.608], [-4.776, 5.189, -4.597], [-4.777, 3.228, -4.617], [-7.975, 5.189, -4.592], [-4.786, 8.432, -4.603], [-3.188, 2.599, -3.682], [0.0, 5.836, -3.682], [0.0, 2.599, -3.682], [0.0, 0.642, -3.682], [-3.188, 7.792, -3.682], [-3.188, 5.836, -3.682], [-6.377, 7.792, -3.682], [-6.377, 5.836, -3.682], [0.0, 5.196, -1.841], [0.0, 3.239, -1.841], [0.0, 0.002, -1.841], [-6.377, 8.433, -1.841], [-3.188, 5.196, -1.841], [-3.188, 3.239, -1.841], [-6.377, 5.196, -1.841], [-3.188, 8.433, -1.841], [-1.594, 2.599, -0.92], [1.594, 5.836, -0.92], [1.594, 2.599, -0.92], [-7.971, 5.836, -0.92], [-4.783, 2.599, -0.92], [-1.594, 5.836, -0.92], [-4.783, 7.792, -0.92], [-4.783, 5.836, -0.92], [1.594, 5.196, 0.92], [1.594, 3.239, 0.92], [-7.971, 5.196, 0.92], [-4.783, 8.433, 0.92], [-1.594, 5.196, 0.92], [-1.594, 3.239, 0.92], [-4.783, 5.196, 0.92], [-4.783, 3.239, 0.92], [0.0, 2.599, 1.841], [0.0, 0.642, 1.841], [-6.377, 7.792, 1.841], [-6.377, 5.836, 1.841], [-3.188, 2.599, 1.841], [0.0, 5.836, 1.841], [-3.188, 7.792, 1.841], [-3.188, 5.836, 1.841], [0.0, 0.002, 3.682], [-6.377, 8.433, 3.682], [-6.377, 5.196, 3.682], [-3.188, 8.433, 3.682], [0.0, 5.196, 3.682], [0.0, 3.239, 3.682], [-3.188, 5.196, 3.682], [-3.188, 3.239, 3.682], [1.592, 2.599, 4.582], [-7.972, 5.838, 4.608], [-4.783, 7.788, 4.579], [-4.783, 5.832, 4.615], [-1.592, 2.597, 4.586], [1.593, 5.836, 4.611], [-4.778, 2.602, 4.59], [-1.596, 5.839, 4.606], [-1.592, 5.196, 6.43], [-7.978, 5.195, 6.437], [-4.783, 5.195, 6.451], [1.593, 5.197, 6.444], [-4.785, 8.432, 6.417], [1.585, 3.242, 6.423], [-1.586, 3.24, 6.43], [-4.768, 3.239, 6.443], [-6.386, 7.797, 7.31], [-3.188, 7.8, 7.317], [-3.183, 5.844, 7.38], [0.004, 2.599, 7.341], [-0.01, 5.839, 7.376], [-3.164, 2.605, 7.354], [-6.383, 5.839, 7.382], [-0.001, 0.643, 7.384], [-6.432, 8.438, 9.136], [-3.229, 8.453, 9.136], [-3.1, 5.231, 9.209], [-0.045, 5.216, 9.203], [-3.045, 3.285, 9.189], [-6.443, 5.198, 9.21], [0.006, 3.246, 9.207], [-6.403, 10.383, 9.217], [-7.964, 7.804, 10.101], [1.558, 5.773, 10.137], [-1.539, 2.552, 10.155], [-8.011, 5.836, 10.197], [-1.568, 5.933, 10.249], [-4.765, 5.623, 10.211], [-4.825, 7.738, 10.217], [-4.757, 2.917, 10.257], [-2.134, 5.627, 12.205], [1.162, 5.142, 12.079], [-5.131, 5.363, 12.206], [-8.059, 5.798, 12.324], [-3.36, 8.422, 12.543], [-6.385, 8.336, 12.581], [-0.918, 2.728, 12.611], [-3.013, 1.655, 14.154], [-3.828, 5.251, 14.475], [-1.394, 4.224, 14.614], [1.019, 2.805, 14.43], [2.641, 5.331, 14.466], [-6.16, 6.706, 14.601], [-2.234, 7.607, 14.668], [-4.608, 9.071, 14.663], [-8.19, 5.964, 16.567], [-6.576, 8.539, 16.693], [-4.246, 7.136, 16.741], [-5.831, 4.567, 16.481], [-3.454, 3.292, 16.651], [-1.823, 5.912, 16.771], [0.643, 4.718, 16.554], [-1.016, 2.11, 16.417], [0.926, 2.699, 18.596], [-6.221, 6.516, 18.684], [-4.581, 9.18, 18.68], [-2.246, 7.937, 18.754], [-3.882, 5.206, 18.728], [-1.429, 3.953, 18.64], [0.2, 6.573, 18.639], [2.578, 5.296, 18.6], [-8.18, 5.962, 20.637], [-6.586, 8.55, 20.593], [-4.216, 7.209, 20.789], [-5.818, 4.64, 21.132], [-3.491, 3.271, 20.742], [-1.83, 5.856, 20.638], [0.591, 4.626, 20.662], [-1.045, 2.032, 20.601]]}, "structure_relaxed_in_r2scan": {"lattice_angstrom": [[3.188, 5.194, 0.0], [-9.565, 5.194, 0.0], [-0.174, -3.535, 35.819]], "species": ["Ga", "Ga", "Ga", "Ga", "Ga", "Ga", "Ga", "Ga", "Ga", "Ga", "Ga", "Sc", "Sc", "Sc", "Ga", "Sc", "N", "N", "Ga", "N", "N", "Ga", "Sc", "Ga", "Ga", "Ga", "N", "N", "Ga", "N", "N", "N", "N", "N", "N", "Ga", "Ga", "Ga", "Ga", "Ga", "N", "Ga", "N", "Ga", "N", "Ga", "N", "Ga", "N", "Ga", "N", "Ga", "N", "Ga", "N", "Ga", "N", "Ga", "N", "Ga", "N", "Ga", "N", "Ga", "N", "Ga", "N", "Ga", "N", "Ga", "N", "Ga", "N", "Ga", "N", "Ga", "N", "Ga", "N", "Ga", "N", "Ga", "N", "Ga", "N", "Ga", "N", "Ga", "N", "Ga", "N", "Ga", "N", "Ga", "N", "Ga", "N", "Ga", "N", "Ga", "N", "Ga", "N", "Ga", "Ga", "Ga", "Ga", "N", "N", "N", "N", "Ga", "Ga", "N", "Ga", "N", "Ga", "N", "N", "N", "N", "Ga", "Ga", "N", "Ga", "N", "Ga", "Ga", "N", "Ga", "N", "N", "N", "Sc", "Sc", "Sc", "Sc", "Ga", "Sc", "Ga", "Ga", "Ga", "Ga", "Ga", "Ga", "Ga", "Ga", "Ga", "Ga", "Ga", "Sc", "Ga", "Sc", "Ga", "Sc", "Ga", "Sc", "Ga", "Ga", "Ga", "Ga", "Ga", "Ga", "Ga", "Ga", "Ga", "Sc", "Ga", "Sc", "Ga", "Sc", "Ga", "Sc", "Ga"], "cartesian_positions_angstrom": [[-6.137, 10.153, -12.989], [1.145, 6.296, -12.99], [-3.004, 4.826, -13.06], [-0.3, 4.124, -13.058], [-1.414, 7.202, -13.062], [-7.792, 7.576, -12.885], [-5.299, 6.164, -12.854], [-6.605, 3.73, -12.782], [-1.328, 2.821, -11.324], [-5.383, 8.192, -11.256], [-3.99, 3.354, -11.038], [-7.995, 5.732, -10.59], [1.697, 4.695, -10.555], [-1.543, 5.542, -10.489], [-4.733, 5.628, -10.246], [-3.104, 8.176, -9.369], [-0.128, 0.631, -9.285], [0.078, 5.49, -9.277], [0.296, 2.62, -9.22], [-3.114, 6.098, -9.219], [-6.413, 5.673, -9.188], [-6.566, 7.72, -9.118], [-2.438, 2.159, -8.986], [-6.385, 10.383, -7.438], [-3.17, 5.234, -7.443], [-0.033, 5.081, -7.369], [-3.15, 3.258, -7.352], [-0.024, 3.151, -7.328], [-6.37, 5.2, -7.304], [-6.37, 8.412, -7.322], [-3.169, 8.463, -7.32], [1.569, 5.819, -6.484], [-7.996, 5.821, -6.448], [-1.582, 5.828, -6.464], [-4.753, 5.84, -6.45], [-1.562, 7.794, -6.462], [-4.749, 7.788, -6.433], [-7.969, 7.763, -6.401], [-1.603, 2.591, -6.342], [-1.599, 5.217, -4.607], [-1.59, 3.255, -4.562], [1.592, 5.195, -4.608], [1.591, 3.242, -4.592], [-4.774, 5.189, -4.606], [-4.777, 3.23, -4.607], [-7.976, 5.185, -4.597], [-4.784, 8.429, -4.595], [-3.188, 2.599, -3.682], [0.0, 5.836, -3.682], [0.0, 2.599, -3.682], [0.0, 0.642, -3.682], [-3.188, 7.792, -3.682], [-3.188, 5.836, -3.682], [-6.377, 7.792, -3.682], [-6.377, 5.836, -3.682], [0.0, 5.196, -1.841], [0.0, 3.239, -1.841], [0.0, 0.002, -1.841], [-6.377, 8.433, -1.841], [-3.188, 5.196, -1.841], [-3.188, 3.239, -1.841], [-6.377, 5.196, -1.841], [-3.188, 8.433, -1.841], [-1.594, 2.599, -0.92], [1.594, 5.836, -0.92], [1.594, 2.599, -0.92], [-7.971, 5.836, -0.92], [-4.783, 2.599, -0.92], [-1.594, 5.836, -0.92], [-4.783, 7.792, -0.92], [-4.783, 5.836, -0.92], [1.594, 5.196, 0.92], [1.594, 3.239, 0.92], [-7.971, 5.196, 0.92], [-4.783, 8.433, 0.92], [-1.594, 5.196, 0.92], [-1.594, 3.239, 0.92], [-4.783, 5.196, 0.92], [-4.783, 3.239, 0.92], [0.0, 2.599, 1.841], [0.0, 0.642, 1.841], [-6.377, 7.792, 1.841], [-6.377, 5.836, 1.841], [-3.188, 2.599, 1.841], [0.0, 5.836, 1.841], [-3.188, 7.792, 1.841], [-3.188, 5.836, 1.841], [0.0, 0.002, 3.682], [-6.377, 8.433, 3.682], [-6.377, 5.196, 3.682], [-3.188, 8.433, 3.682], [0.0, 5.196, 3.682], [0.0, 3.239, 3.682], [-3.188, 5.196, 3.682], [-3.188, 3.239, 3.682], [1.59, 2.601, 4.593], [-7.972, 5.84, 4.597], [-4.784, 7.789, 4.585], [-4.782, 5.833, 4.605], [-1.592, 2.598, 4.599], [1.593, 5.836, 4.606], [-4.776, 2.602, 4.599], [-1.594, 5.839, 4.598], [-1.587, 5.196, 6.433], [-7.981, 5.197, 6.436], [-4.78, 5.194, 6.45], [1.592, 5.199, 6.451], [-4.785, 8.436, 6.41], [1.583, 3.245, 6.424], [-1.58, 3.242, 6.433], [-4.758, 3.241, 6.441], [-6.384, 7.796, 7.316], [-3.185, 7.798, 7.312], [-3.178, 5.844, 7.362], [0.007, 2.602, 7.367], [-0.009, 5.844, 7.374], [-3.159, 2.607, 7.375], [-6.382, 5.842, 7.354], [-0.002, 0.645, 7.375], [-6.415, 8.431, 9.127], [-3.213, 8.45, 9.111], [-3.084, 5.24, 9.206], [-0.052, 5.223, 9.218], [-3.024, 3.285, 9.197], [-6.448, 5.196, 9.192], [0.009, 3.25, 9.218], [-6.404, 10.373, 9.222], [-7.946, 7.808, 10.128], [1.558, 5.754, 10.155], [-1.522, 2.537, 10.197], [-8.009, 5.841, 10.17], [-1.571, 5.968, 10.237], [-4.772, 5.599, 10.167], [-4.802, 7.721, 10.214], [-4.762, 2.986, 10.268], [-2.194, 5.712, 12.185], [1.132, 4.998, 12.058], [-5.135, 5.453, 12.234], [-8.079, 5.812, 12.303], [-3.371, 8.48, 12.504], [-6.295, 8.334, 12.552], [-1.028, 2.656, 12.657], [-3.028, 1.635, 14.145], [-3.783, 5.275, 14.526], [-1.355, 4.306, 14.527], [1.037, 2.834, 14.418], [2.652, 5.316, 14.417], [-6.167, 6.717, 14.624], [-2.232, 7.607, 14.604], [-4.592, 9.103, 14.655], [-8.224, 5.942, 16.572], [-6.616, 8.516, 16.721], [-4.254, 7.143, 16.762], [-5.847, 4.572, 16.425], [-3.495, 3.276, 16.662], [-1.859, 5.89, 16.748], [0.617, 4.729, 16.542], [-1.047, 2.108, 16.329], [0.941, 2.708, 18.579], [-6.248, 6.522, 18.717], [-4.597, 9.182, 18.7], [-2.29, 7.87, 18.757], [-3.913, 5.212, 18.763], [-1.442, 3.946, 18.617], [0.188, 6.581, 18.628], [2.556, 5.292, 18.617], [-8.236, 5.956, 20.664], [-6.602, 8.544, 20.649], [-4.237, 7.184, 20.81], [-5.862, 4.618, 21.096], [-3.515, 3.283, 20.73], [-1.849, 5.843, 20.645], [0.548, 4.608, 20.662], [-1.077, 2.037, 20.596]]}}], "notes_on_the_results": {"notes": ["in its cell the two crystals have mixed, so the interface isn't abrupt: the barrier there is that of the mixed layer found, and not of the contact's own crystal and face, and the interface energy includes the heat of that reaction, as far as this thin cell and short search let it go", "the search could add or remove atoms at the chemical potentials given, as if from a reservoir, and the interface energy includes what that gained; had the two crystals been their only source, with pure elements left over, the same cells would give 1.13 J/m², or less if those elements reacted in turn"]}, "run_times": ["structure search with the learned potential PET-MAD (174 atoms): 1,191 s on 16 vCPUs (AMD EPYC).", "r²SCAN relaxation in our DFT code (174 atoms): 266 s on 16 vCPUs (AMD EPYC).", "r²SCAN single point in our DFT code (174 atoms): 1,670 s on 16 vCPUs (AMD EPYC)."]}